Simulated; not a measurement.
{"formula": "Sn2Se3S", "space_group": "Pmn2_1", "property": "band gap", "method": {"name": "HSE06, without phonons or spin–orbit coupling, but for the values that name the coupling", "program": "dft", "known_error": "In our tests on 150 semiconductors to which it gave 1 to 4 eV, HSE06 missed the measured gap by 0.3 eV on average, and was up to about 1 eV too narrow in ionic ones."}, "notes": ["The change that spin–orbit coupling makes to the gap is from HSE06 made self-consistent with it.", "Coordinates of k are in the reciprocal axes of the conventional cell."], "values": {"band_gap_eV": 1.2, "gap_type": "indirect", "valence_top_at": "zone-boundary point k = (0, 0.5, 0)", "conduction_bottom_at": "zone-boundary point k = (0.5, 0.5, 0)", "least_direct_gap_eV": 1.34, "least_direct_gap_at": "Γ", "band_gap_with_spin_orbit_eV": 1.17, "least_direct_gap_with_spin_orbit_eV": 1.24}, "structure": {"cell": {"a": 3.786, "b": 6.552, "c": 12.345}, "sites": [["Sn", "2a", 0, 0.082, -0.0014], ["Sn", "2a", 0, 0.4142, 0.5], ["Se", "2a", 0, 0.4183, 0.8707], ["Se", "2a", 0, 0.7516, 0.1282], ["Se", "2a", 0, 0.7504, 0.6273], ["S", "2a", 0, 0.0842, 0.3831]], "relaxed_in": "r²SCAN+rVV10", "starting_structure": "a calculated one from the Open Quantum Materials Database"}, "ground_state": {"method": "r²SCAN+rVV10", "program": "dft", "energy_above_hull_meV_per_atom": 6, "band_gap_eV": 0.83, "band_gap_with_spin_orbit_eV": 0.79, "magnetic_order": "none"}, "run_times": {"this_property": ["HSE06 single point with band energies, 2 runs (12 atoms): 21 s (18 k-points, bands at 2 k-points) and 25 s (48 k-points, bands at 1 k-point) on 16 vCPUs.", "HSE06+SOC single point with band energies (12 atoms, 18 k-points, bands at 2 k-points): 51 s on 32 vCPUs (AMD EPYC).", "Together these used 39 vCPU-minutes."]}}